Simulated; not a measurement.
{"film": "amorphous In–Si oxide (In:Si = 5:1)", "defect": "one added H", "series": "Added H atoms in amorphous In–Si oxide (In:Si = 5:1), from site to site", "method": "Plane-wave PAW DFT in our DFT code, at the one k-point (¼, ¼, ¼) and at the film's own fixed lattice. r²SCAN found the structures, with the middle of a smooth cutoff at 330 eV in the searches and then at 540 eV. HSE06, DD-PBE0 and HISS are single points at those structures, at 510 eV. DD-PBE0 has 1/ε∞ = 0.274 of exact exchange, by the film's calculated ε∞, and HISS is a double range-separated hybrid. An even number of electrons was relaxed without spin, and then tested for a lower magnetic state in r²SCAN, but in the hybrids only at saddles with a narrow gap. \"HSE06, relaxed\" is no single point, but has each structure converged again in HSE06. At each charge DFT relaxed starting structures about the site, and for a full shell that stayed there a learned potential proposed more. The lowest form at the site was taken, which needn't be the lowest in the cell. Where hops were searched, it then settled, step by step, into any lower minimum that it reaches with its electrons kept, either over less than 0.2 eV or, if that minimum is no hop away, by a way no higher than its lowest hop. Values are for the settled form unless they say otherwise. H was searched throughout one sphere, of radius 3.5 Å about an O, so its forms lie at different places. At +1 it's a hydroxyl. At −1 it was searched as H⁻ on metal, and separately as a hydroxyl beside two electrons that metals trap within 4.2 Å of the H, and a level takes the lower of those in each method unless it says otherwise. That second search mostly began by drawing two metals together as the O between them made way, or by making room for a lone pair on any Sn, Sb or Ge. It had no learned potential, hops or settling, so how fast its form arises is unknown, and charge 0 wasn't started from it. A hop moves an O or H by over 1.5 Å to another site, or changes what an H is bonded to. It keeps any trapped electrons at every minimum and saddle on its way, and in r²SCAN has a barrier back of at least 0.15 eV. Its barrier is r²SCAN's highest saddle over the start, with no zero-point energy or correction for images. Where it has several, those within 0.1 eV of that one were tested too, and some lower ones, as where its prefactor is large. Its rate adds the waiting time over any of them that lengthens the wait by a quarter or more in some method. An untested one may still be the slowest. A rate is along that one way, and counts no time in any minimum but the start. A hop's end may fall further. A single hop may be undone, so these aren't the activation energies of diffusion. Climbing-image nudged elastic bands (NEBs) ran towards the likeliest neighbouring minima. A saddle was sought at each hump, and any that converged was relaxed down both sides, until saddles, or NEBs with no hump, joined the two ends, or a few rounds had run. The lowest hops found are given, with each sort of end in turn. Rates are from harmonic transition-state theory with quantum modes and no thermal expansion, times Skodje and Truhlar's tunnelling factor for a parabolic barrier. A prefactor is one saddle's rate divided by exp(−barrier/kT), so it includes the zero-point energy, which the barrier leaves out. Every method's rate has r²SCAN's prefactor, in which any other mode within 15 cm⁻¹ of zero counts as 15. The modes are the whole cell's, at the lower cutoff. Structures and charges are r²SCAN's. A metal counts as bonded to O and to H within 2.65 and 2.45 Å for In and 2.15 and 1.95 Å for Si. A bond to O is broken or made if it passes that by 0.15 Å on both sides. Coordinates are in Å from the O, the vacant site, the H or the middle of two H.", "film's_making": "The film is modelled by 6 cubic and periodic cells of 155 atoms, with no surface and no hydrogen of their own. They're fully oxidised (In at +3, Si at +4), so no cation dopes them, and they have no carriers. A learned potential cooled each from a melt, at 30 K/ps from 1,900 to 700 K, at no pressure. Its cations began mixed at random, and cells so small can't show whether they would separate. r²SCAN relaxed the cells to zero pressure, though a cube keeps a shear stress, mostly of 1 to 2 GPa, and aged them: it put a vacancy (neutral, and +2) or a proton at each O, or a hydride beside each metal atom, relaxed, undid that and relaxed again, and kept forms that were over 0.04 eV lower with no O–O or metal–metal bond. A wider search can still find lower ones. A sputtered or ALD film isn't made so, and its structure may differ.", "known_errors": "A random sample of defects was repeated, across some tens of amorphous oxides of In or Sn with various other cations. At the same structures, 55 r²SCAN barriers differed in VASP by 0.04 eV (root mean square; 5% of their mean). Against the RPA at the same structures, 227 barriers differed by 14% of their mean in r²SCAN, 8% in HSE06, 7% in DD-PBE0 and 18% in HISS (root mean squares). On average r²SCAN's were 7% lower, and HISS's 7% higher. The following tests are of the same methods in amorphous In–Ga–Zn oxides, and not in this film. At 34 sites r²SCAN's search was repeated with twice the effort and another seed. Of their 50 lowest barriers, 37 stayed within 0.05 eV. The rest moved by a median of 24%, and three several-fold, mostly as the defect began in another form. At the full cutoff and with opposite finite differences, 12 hops' r²SCAN prefactors moved by 0.08 of a decade (root mean square; 20%), but the harmonic approximation itself wasn't tested. Converged again in cells eight times as large, in r²SCAN at the lower cutoff, 61 barriers moved by 0.10 eV (root mean square; 12% of their mean), and most where the defect rearranges the film widely. Nine more had saddles whose filled level lay over r²SCAN's conduction edge or within 0.3 eV of it, and at least four of those ionised. Even with their electrons kept at the defect, the nine fell by 25% on average (17% in HSE06 at those structures), and two by over 75%. ", "lab_check": "Nothing that this method gives for defects in this film has been checked against measurements. Against six measured amorphous oxides with Sn or Mg, HSE06's gaps were on average 31% too narrow, and HISS's and DD-PBE0's 12 and 15% off (root mean squares). What follows is of the same method in oxides of In, Ga and Zn alone. We found no measurement of single hops in a film, or of H⁻'s, so only H⁺'s long-range diffusion was tested. For H⁺ in crystalline In₂O₃, HSE06's diffusivity at 450 °C was 6 times the measured one, within our bar of 30 times, but its activation energy was 44% (0.21 eV) too high, which misses our bar of 25%. In amorphous InGaZnO₄, HSE06's diffusivity (a geometric mean of eight cells) was off from four measured ones by a factor of 12 (from the logarithms' root mean square), within the bar of 30, being about 12 times too low at 100 °C and 19 times too high at 400. Its activation energy was 54% (0.44 eV) over the slope through those four, which misses the bar of 25%, and the other methods' were 46 to 68% over. The search was widened after the first comparison, in which HSE06 had a factor of 14 and 61%. The four are from one study, by way of a later paper's figure, of films rich in H whose ratio we took to be 1:1:1, and don't lie on one line: deuterium's slope up to 200 °C is 0.89 eV, and H's from 300 °C is 1.29. In crystalline ZnO, where we set no bar as measured slopes disagree, HSE06's diffusivity at 300 °C was about 85 times two measured ones, which traps may lower. Models of films' anneals and transistors' drift that were built on like calculations have missed their tests against measurements.", "cell": {"atoms": "In50 Si10 O95", "side_Å": 12.62, "film's_density_g/cm³": 6.14}, "site": "cell 6, site 103, an O that was chosen at random, apart from its cell's others", "charges": [{"charge": "+1", "start": {"hydrogen_is": "a hydroxyl", "hydrogen": [{"nearest_O_Å": 0.994, "next_O_Å": 1.74, "between_those_O_Å": 2.73, "nearest_O's_metals": "In at 2.12 Å (5 O), In at 2.17 Å (6 O)", "Bader_charge_e": 0.62}]}, "search": "13 relaxations at neighbouring places, 33 NEBs and 16 saddles", "hops": [{"hop": "the proton moves to another O", "saddles_on_the_way": 1, "H_moves_Å": [3.22], "film's_change": {"furthest_move": "O by 1.05 Å", "move_over_0.5_Å": "3 O and 1 In", "bonds_broken": "3 In–O", "bonds_made": "3 In–O"}, "saddle": {"its_unstable_mode_moves_most": "H", "hydrogen": [{"nearest_O_Å": 0.965, "next_O_Å": 2.49, "between_those_O_Å": 2.79, "nearest_O's_metals": "In at 2.03 Å (5 O), In at 2.12 Å (6 O)", "Bader_charge_e": 0.58}], "atoms_within_3.5_Å_of_the_moving_H_xyz": "H 0.00 0.00 0.00; O 0.61 -0.74 0.07; In 0.71 -1.07 2.07; In 1.55 -0.63 -1.83; O 1.68 1.83 0.16; O -0.75 0.43 2.48; O -0.51 -1.04 -2.42; O 0.78 1.28 -2.31; O -2.21 -1.69 0.30; O -2.08 1.89 0.46; In -2.58 -0.11 1.53; Si 1.35 2.39 -1.29; In -1.30 0.94 -2.89", "imaginary_wavenumber_cm⁻¹": 350}, "end": {"hydrogen_is": "a hydroxyl", "hydrogen": [{"nearest_O_Å": 1.007, "next_O_Å": 1.52, "between_those_O_Å": 2.51, "nearest_O's_metals": "In at 2.01 Å (5 O), In at 2.10 Å (6 O)", "Bader_charge_e": 0.64}]}, "end_over_the_start_eV": {"r²SCAN": 0.73, "HSE06": 0.73, "DD-PBE0": 0.74, "HISS": 0.75}, "barrier_eV": {"r²SCAN": 1.08, "HSE06": 1.07, "DD-PBE0": 1.08, "HISS": 1.08, "HSE06, relaxed": 1.09}, "barrier's_range_across_methods": {"eV": 0.02, "percent_of_their_mean": 2}, "zero-point_change_eV": -0.02, "rates": {"100 °C": {"prefactor_THz": 12.0, "log10_of_the_rate_per_second": {"r²SCAN": -1.5, "HSE06": -1.4, "DD-PBE0": -1.4, "HISS": -1.5, "HSE06, relaxed": -1.7}, "range_in_decades": 0.2, "H's_rate_over_D's": 1.3}, "250 °C": {"prefactor_THz": 14.0, "log10_of_the_rate_per_second": {"r²SCAN": 2.8, "HSE06": 2.8, "DD-PBE0": 2.8, "HISS": 2.7, "HSE06, relaxed": 2.6}, "range_in_decades": 0.2, "H's_rate_over_D's": 1.2}, "400 °C": {"prefactor_THz": 15.0, "log10_of_the_rate_per_second": {"r²SCAN": 5.1, "HSE06": 5.1, "DD-PBE0": 5.1, "HISS": 5.1, "HSE06, relaxed": 5.0}, "range_in_decades": 0.1, "H's_rate_over_D's": 1.2}}, "notes": ["At the end, relaxing in HSE06 led to another structure, with a move of 0.5 Å, so that has no value."]}, {"hop": "the proton moves to another O", "saddles_on_the_way": 3, "H_moves_Å": [2.57], "film's_change": {"furthest_move": "O by 0.77 Å", "move_over_0.5_Å": "6 O and 1 In", "bonds_broken": "7 In–O", "bonds_made": "3 In–O"}, "saddle": {"its_unstable_mode_moves_most": "H", "hydrogen": [{"nearest_O_Å": 1.197, "next_O_Å": 1.24, "between_those_O_Å": 2.42, "nearest_O's_metals": "In at 2.13 Å (5 O), In at 2.16 Å (5 O), In at 2.25 Å (6 O)", "Bader_charge_e": 0.6}], "atoms_within_3.5_Å_of_the_moving_H_xyz": "H 0.00 0.00 0.00; O -0.26 -1.11 -0.37; O 0.16 1.03 0.67; In -2.26 -0.37 -0.36; In 1.42 -1.61 0.89; O -1.42 0.91 -1.92; O 2.63 -0.10 0.13; In 1.89 2.00 -0.16; In -1.25 2.52 -0.59; In -0.90 1.14 2.52; O -2.45 1.41 0.84; O 1.92 1.46 -2.06; In -0.42 -2.38 -2.22; O -1.61 -0.82 2.81; O 0.13 -2.75 2.07; O 1.73 -1.99 -2.28", "imaginary_wavenumber_cm⁻¹": 872}, "end": {"hydrogen_is": "a hydroxyl", "hydrogen": [{"nearest_O_Å": 0.998, "next_O_Å": 1.67, "between_those_O_Å": 2.65, "nearest_O's_metals": "In at 2.13 Å (5 O), In at 2.20 Å (5 O)", "Bader_charge_e": 0.6}]}, "end_over_the_start_eV": {"r²SCAN": 1.41, "HSE06": 1.35, "DD-PBE0": 1.35, "HISS": 1.31, "HSE06, relaxed": 1.35}, "barrier_eV": {"r²SCAN": 1.57, "HSE06": 1.51, "DD-PBE0": 1.51, "HISS": 1.49, "HSE06, relaxed": 1.52}, "barrier's_range_across_methods": {"eV": 0.09, "percent_of_their_mean": 6}, "zero-point_change_eV": -0.1, "rates": {"100 °C": {"prefactor_THz": 69.0, "log10_of_the_rate_per_second": {"r²SCAN": -7.4, "HSE06": -6.6, "DD-PBE0": -6.6, "HISS": -6.2, "HSE06, relaxed": -6.7}, "range_in_decades": 1.2, "H's_rate_over_D's": 3.8}, "250 °C": {"prefactor_THz": 27.0, "log10_of_the_rate_per_second": {"r²SCAN": -1.7, "HSE06": -1.1, "DD-PBE0": -1.1, "HISS": -0.9, "HSE06, relaxed": -1.2}, "range_in_decades": 0.8, "H's_rate_over_D's": 2.7}, "400 °C": {"prefactor_THz": 17.0, "log10_of_the_rate_per_second": {"r²SCAN": 1.5, "HSE06": 1.9, "DD-PBE0": 1.9, "HISS": 2.1, "HSE06, relaxed": 1.8}, "range_in_decades": 0.6, "H's_rate_over_D's": 2.2}}}, {"hop": "the proton moves to another O", "saddles_on_the_way": 1, "H_moves_Å": [2.5], "film's_change": {"furthest_move": "O by 0.99 Å", "move_over_0.5_Å": "3 O and 1 In", "bonds_broken": "4 In–O", "bonds_made": "3 In–O"}, "saddle": {"its_unstable_mode_moves_most": "H", "hydrogen": [{"nearest_O_Å": 1.205, "next_O_Å": 1.32, "between_those_O_Å": 2.46, "nearest_O's_metals": "In at 2.04 Å (5 O), In at 2.15 Å (6 O), In at 2.34 Å (6 O)", "Bader_charge_e": 0.6}], "atoms_within_3.5_Å_of_the_moving_H_xyz": "H 0.00 0.00 0.00; O 0.35 1.12 0.25; O 0.24 -1.29 -0.16; In 2.09 -0.43 0.45; O 1.32 -0.27 2.43; In 0.23 1.66 2.22; O 2.40 0.47 -1.43; In 1.04 2.16 -1.50; O -1.71 -1.56 1.79; O -2.67 1.12 0.55; O -1.01 1.77 -2.15; In 0.35 -2.17 -2.01; O -1.97 -1.50 -1.66; In -2.79 0.55 -1.57; In -2.07 -2.71 0.09", "imaginary_wavenumber_cm⁻¹": 1245}, "end": {"hydrogen_is": "a hydroxyl", "hydrogen": [{"nearest_O_Å": 0.978, "next_O_Å": 1.88, "between_those_O_Å": 2.65, "nearest_O's_metals": "In at 2.11 Å (6 O), In at 2.22 Å (6 O)", "Bader_charge_e": 0.6}]}, "end_over_the_start_eV": {"r²SCAN": 0.75, "HSE06": 0.78, "DD-PBE0": 0.79, "HISS": 0.81}, "barrier_eV": {"r²SCAN": 1.73, "HSE06": 1.79, "DD-PBE0": 1.82, "HISS": 1.93, "HSE06, relaxed": 1.8}, "barrier's_range_across_methods": {"eV": 0.2, "percent_of_their_mean": 11}, "zero-point_change_eV": -0.14, "rates": {"100 °C": {"prefactor_THz": 910.0, "log10_of_the_rate_per_second": {"r²SCAN": -8.4, "HSE06": -9.2, "DD-PBE0": -9.6, "HISS": -11.1, "HSE06, relaxed": -9.4}, "range_in_decades": 2.7, "H's_rate_over_D's": 6.9}, "250 °C": {"prefactor_THz": 170.0, "log10_of_the_rate_per_second": {"r²SCAN": -2.4, "HSE06": -3.0, "DD-PBE0": -3.3, "HISS": -4.4, "HSE06, relaxed": -3.1}, "range_in_decades": 2.0, "H's_rate_over_D's": 3.4}, "400 °C": {"prefactor_THz": 80.0, "log10_of_the_rate_per_second": {"r²SCAN": 1.0, "HSE06": 0.5, "DD-PBE0": 0.3, "HISS": -0.6, "HSE06, relaxed": 0.4}, "range_in_decades": 1.5, "H's_rate_over_D's": 2.5}}, "notes": ["At the end, relaxing in HSE06 led to another structure, with a move of 0.6 Å, so that has no value."]}]}, {"charge": "−1", "start": {"hydrogen_is": "H on metal", "hydrogen": [{"nearest_O_Å": 2.222, "its_metals": "In at 1.70 Å (3 O)", "Bader_charge_e": -0.33}]}, "search": "22 relaxations at neighbouring places, 17 NEBs and 18 saddles", "ionising": "It can give electrons to the conduction band, as it becomes a hydroxyl. In r²SCAN the lowest such way found has its top 0.29 eV over the start. That is only an upper bound, and has no rate, since the band lies well over its true edge at this k-point. That way is lower than any hop that was found at this charge, so in r²SCAN it would probably ionise first.", "hops": [{"hop": "H moves among the metals", "saddles_on_the_way": 1, "H_moves_Å": [3.11], "film's_change": {"furthest_move": "O by 1.04 Å", "move_over_0.5_Å": "4 O and 3 In", "bonds_broken": "6 In–O", "bonds_made": "6 In–O"}, "saddle": {"its_unstable_mode_moves_most": "H", "hydrogen": [{"nearest_O_Å": 2.343, "its_metals": "In at 2.01 Å (4 O), In at 2.01 Å (5 O)", "Bader_charge_e": -0.45}], "atoms_within_3.5_Å_of_the_moving_H_xyz": "H 0.00 0.00 0.00; In -1.84 0.76 -0.24; In 1.52 -0.24 1.30; O -1.65 -1.55 -0.58; O 0.69 1.80 1.43; In 0.45 -2.24 -1.01; O 0.39 -2.17 1.20; O -0.64 2.22 -1.14; O 2.57 0.73 -0.30; O 0.54 -0.56 -2.61; In 1.37 2.53 -0.37; O -2.42 1.37 1.70; In -0.45 1.34 -3.04; In -1.73 -2.57 1.37; O -2.34 0.44 -2.44", "imaginary_wavenumber_cm⁻¹": 43}, "end": {"hydrogen_is": "H on metal", "hydrogen": [{"nearest_O_Å": 2.372, "its_metals": "In at 1.81 Å (6 O), In at 1.92 Å (5 O)", "Bader_charge_e": -0.41}]}, "end_over_the_start_eV": {"r²SCAN": 0.49, "HSE06": 0.48, "DD-PBE0": 0.47, "HISS": 0.44, "HSE06, relaxed": 0.45}, "barrier_eV": {"r²SCAN": 1.26, "HSE06": 1.38, "DD-PBE0": 1.42, "HISS": 1.6, "HSE06, relaxed": 1.38}, "barrier's_range_across_methods": {"eV": 0.34, "percent_of_their_mean": 24}, "zero-point_change_eV": -0.06, "rates": {"100 °C": {"prefactor_THz": 94.0, "log10_of_the_rate_per_second": {"r²SCAN": -3.1, "HSE06": -4.7, "DD-PBE0": -5.2, "HISS": -7.7, "HSE06, relaxed": -4.7}, "range_in_decades": 4.5, "H's_rate_over_D's": 1.2}, "250 °C": {"prefactor_THz": 69.0, "log10_of_the_rate_per_second": {"r²SCAN": 1.7, "HSE06": 0.5, "DD-PBE0": 0.2, "HISS": -1.6, "HSE06, relaxed": 0.5}, "range_in_decades": 3.2, "H's_rate_over_D's": 1.2}, "400 °C": {"prefactor_THz": 59.0, "log10_of_the_rate_per_second": {"r²SCAN": 4.3, "HSE06": 3.4, "DD-PBE0": 3.2, "HISS": 1.8, "HSE06, relaxed": 3.4}, "range_in_decades": 2.5, "H's_rate_over_D's": 1.1}}}]}], "note_on_the_runs": "A run of rough relaxations has up to four, with the time of all and the steps of the longest.", "run_times": ["rough r²SCAN relaxations of a search, in our DFT code, 10 runs (156 atoms): 82 to 1,533 s each on 4 vCPUs (AMD EPYC, Intel Xeon).", "rough r²SCAN bands, with their saddles and descents, in our DFT code, 50 runs (156 atoms): 149 to 4,266 s each on 4 vCPUs (AMD EPYC, Intel Xeon).", "r²SCAN saddle search and single point, in our DFT code, 5 runs (156 atoms): 173 to 378 s each on 8 vCPUs (AMD EPYC, Intel Xeon).", "single points in HSE06, DD-PBE0, HISS, with the search for lower states, in our DFT code, 8 runs (156 atoms): 38 to 73 s each on one H100.", "HSE06 saddle search and single point, in our DFT code, 4 runs (156 atoms): 25 to 45 s each on one H100.", "r²SCAN relaxation and single point, in our DFT code, 4 runs (156 atoms): 224 to 650 s each on 8 vCPUs (AMD EPYC, Intel Xeon).", "HSE06 relaxation and single point, in our DFT code, 4 runs (156 atoms): 22 to 43 s each on one H100.", "the whole cell's rough r²SCAN force constants, by finite differences, in our DFT code, 6 runs (156 atoms): 2,769 to 4,522 s each on 16 vCPUs (AMD EPYC)."]}